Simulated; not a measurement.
{"molecule": "MoEtCl3", "what": "How trichloro(ethyl)molybdenum ionises, takes up an electron and breaks into ions, in the gas", "formula": "C2H5Cl3Mo", "ligands": {"Et": "ethyl"}, "about": "Each species is calculated as one molecule in vacuum, in its lowest form found. Molecules are chosen to fill series, and some have never been made.", "series": ["The ions of MEtCl3, in the gas", "The ions of MoCl3X, in the gas", "The ions of MoEtClₙ, in the gas", "Ions by the loss of Et from MEtCl3, in the gas", "Ions by the loss of X from MoCl3X, in the gas", "Ions by the loss of Et from MoEtClₙ, in the gas", "Ions by the loss of Cl from MEtCl3, in the gas", "Ions by the loss of Cl from MoCl3X, in the gas", "Ions by the loss of Cl from MoEtClₙ, in the gas"], "method": {"program": "PySCF 2.15.1, with density fitting. Our own code converges most of its orbitals, by direct minimisation, moves the atoms, and does some of its sums in a faster order.", "structures": "Relaxed in ωB97X-D3(BJ) and def2-TZVP (def2-SVP on C and H past 12 atoms), with core potentials beyond Kr, and with diffuse s and p functions for an anion. Differences of its forces gave the harmonic vibrations. Hirshfeld's charges and spins rest on spherical, spin-restricted Hartree–Fock atoms in their ground configurations, with fractional fillings.", "search": "A neutral's shapes, conformers and spins were searched with the learned potential OrbMol-v2, and then with DFT. Each ion was relaxed in its likely spins, first in def2-SVP, from the neutral's structure, from forms that the potential proposed and, with up to 8 atoms, from stretched and bent ones. It's the lowest form that any start reached, even if its bonds changed. Other isomers weren't searched for, and may lie lower.", "energies": "Differences of single points on those structures, with all electrons and scalar relativity (X2C), in x2c-TZVPPall with diffuse s, p and d functions (on H, x2c-TZVPall with a diffuse s). Each electronic state is the lowest found in ωB97X-D3(BJ), and the other methods start from it. Open shells are unrestricted, and so is a singlet where that was found to lower it. The main method is ωB97M-V, whose VV10 term is added after convergence, and B2GP-PLYP is a double hybrid. Each species has the spin that is lowest in ωB97M-V, unless all three other functionals put another lower. PBE0, and r²SCAN more so, tend to spread a hole or an extra electron too widely, which makes such ions too stable. An anion counts only if it holds its electron, in ωB97M-V and at its own structure, since the energy of one that doesn't depends on the basis.", "CCSD(T)": "On BHandHLYP's determinant of the same state, in x2c-QZVPPall with diffuse s to f functions (on H, x2c-TZVPPall with diffuse s and p). The empty orbitals are cut to the natural ones with fillings over about 10⁻⁴, and MP2 adds the rest. The valence is correlated, with the outer core of groups 1 to 12 and the filled d shell of groups 13 and 14. It isn't extrapolated to a complete basis.", "shared_terms": "Every method's value includes the same spin–orbit shift, from two-component X2C with Boettger's screening, in a split-valence basis, with 30% exact and 70% non-collinear Slater exchange, whose spin part is scaled where a transition metal's spin would otherwise change. In tests that scaling itself lowered a state by up to 0.14 eV (2% of an ionisation energy), and which states had it isn't recorded. The shift can also miss much of a degenerate level's lowering, which matters most in small radicals of heavy metals. Adiabatic values and thresholds are for 0 K, with the same unscaled zero-point energies. Vertical ones have none. An affinity is positive where the anion lies below the neutral.", "neutrals_whose_search_was_refined_in_PBE0-D3(BJ)_in_dft": ["MoCl3", "C2H5"]}, "checks_against_measurements": ["On 24 measured vertical ionisation energies of transition metals' compounds (d⁰ and d¹⁰ halides and oxides, metallocenes and two carbonyls), ωB97M-V is off by a mean of 0.22 eV (2.3%), which passes the limit of 5% that was set beforehand, as do its trends. It had no case like this one, so this counts as unchecked.", "On 23 measured adiabatic ionisation energies of transition metals' compounds (small oxides, carbonyls, Cp compounds and three monofluorides), ωB97M-V is off by a mean of 0.22 eV (2.9%), which passes the limit of 5% that was set beforehand, as do its trends. It had no case like this one, so this counts as unchecked.", "On 36 measured adiabatic electron affinities of transition metals' compounds (mostly oxides and carbonyls, with only two halides), ωB97M-V is off by a mean of 0.20 eV (9.8%), which passes the limit of 12% that was set beforehand, as do its trends. It had no case like this one, so this counts as unchecked.", "On 14 measured vertical detachment energies (two thirds of them of metal halides' closed-shell anions), ωB97M-V is off by a mean of 0.13 eV (2.7%), but that is too few to judge. It gave no value for 1 more. Its mean signed error is -2.0%, and its largest is 0.22 eV. Its differences between related molecules are 17% off, and 5 of the 5 that are clearly not zero have the right sign. The other methods' mean errors are PBE0-D3(BJ) 11.1% on 14, r²SCAN-D4 15.0% on 14, B2GP-PLYP-D3(BJ) 5.4% on 14, CCSD(T) 1.2% on 14.", "On 16 measured thresholds of dissociative ionisation (of halomethanes, three hydrides and three carbonyls), ωB97M-V is off by a mean of 0.25 eV (2.1%), which passes the limit of 3% that was set beforehand, as do its trends. It had no case like this one, so this counts as unchecked.", "Vertical affinities and the other thresholds have no check of their own."], "check_of_the_search": "120 of these molecules, of up to 25 atoms, were drawn at random and calculated again from other starts, with twice the search. Of 63 main-group ones, 59 kept their ionisation energies and adiabatic affinity within 0.05 eV (about 0.5% of an ionisation energy), and in 1 a value changed by over 0.2 eV or only one search found the ion. Of 57 with a transition metal, 54 kept their ionisation energies and adiabatic affinity within 0.05 eV (about 0.5% of an ionisation energy), and in none a value changed by over 0.2 eV or only one search found the ion.", "check_in_a_second_code": "Psi4 1.11 repeated ωB97M-V's single points for 56 small molecules drawn at random, from its own first guess and with no search for the electronic state. Of 99 adiabatic ionisation energies and affinities, 88 agree within 0.02 eV (about 0.2% of an ionisation energy, or 1% of an affinity), and 9 differ by over 0.1 eV. In 8 of those Psi4's total energies are the higher, as they would be if it stopped in a higher state. The median difference is 0.3 meV. ", "ionisation": {"vertical_ionisation_energy": {"eV": {"ωB97M-V": 8.57, "PBE0-D3(BJ)": 8.43, "r²SCAN-D4": 8.19, "B2GP-PLYP-D3(BJ)": 8.27, "CCSD(T)": 8.4}, "agreement": "They agree on its sign, and span 0.38 eV (4% of ωB97M-V's).", "of_which_eV": {"spin–orbit": -0.01}}, "adiabatic_ionisation_energy": {"the_ion_is": "rearranged", "eV": {"ωB97M-V": 8.23, "PBE0-D3(BJ)": 8.1, "r²SCAN-D4": 7.97, "B2GP-PLYP-D3(BJ)": 8.0, "CCSD(T)": 8.14}, "agreement": "They agree on its sign, and span 0.26 eV (3% of ωB97M-V's).", "of_which_eV": {"zero-point": 0.02, "spin–orbit": 0.0}}, "the_ion's_relaxation_from_the_neutral's_structure_in_ωB97M-V_eV": -0.37, "the_orbital_that_is_emptied_in_ωB97M-V": {"percent_on": {"Mo 4d": 68, "Cl 3p": 26}, "rms_radius_Å": 1.6, "without_that_electron_it_is_a": "doublet"}, "notes": ["MoEtCl3⁺ has 1 new Mo–H contact at a bonding distance (2.12 Å).", "A spectrum is unlikely to show the adiabatic value, since that form is so unlike the neutral, and a barrier may lie between them.", "In the search's def2-SVP, the lowest form with the neutral's bonds is a doublet 0.2 eV higher, which may not be a minimum."]}, "attachment": {"vertical_electron_affinity": {"eV": {"ωB97M-V": 1.61, "PBE0-D3(BJ)": 1.5, "r²SCAN-D4": 1.33, "B2GP-PLYP-D3(BJ)": 1.44, "CCSD(T)": 1.55}, "agreement": "They agree on its sign, and span 0.28 eV (17% of ωB97M-V's).", "of_which_eV": {"spin–orbit": 0.02}}, "adiabatic_electron_affinity": {"eV": {"ωB97M-V": 2.4, "PBE0-D3(BJ)": 2.21, "r²SCAN-D4": 2.08, "B2GP-PLYP-D3(BJ)": 2.19, "CCSD(T)": 2.34}, "agreement": "They agree on its sign, and span 0.32 eV (13% of ωB97M-V's).", "of_which_eV": {"zero-point": 0.03, "spin–orbit": 0.0}}, "anion's_vertical_detachment_energy": {"eV": {"ωB97M-V": 3.06, "PBE0-D3(BJ)": 2.9, "r²SCAN-D4": 2.7, "B2GP-PLYP-D3(BJ)": 2.87, "CCSD(T)": 2.96}, "agreement": "They agree on its sign, and span 0.36 eV (12% of ωB97M-V's).", "of_which_eV": {"spin–orbit": 0.0}}, "the_ion's_relaxation_from_the_neutral's_structure_in_ωB97M-V_eV": -0.78, "the_extra_electron's_orbital_in_the_relaxed_anion_in_ωB97M-V": {"percent_on": {"Mo 4d": 69, "Cl 3p": 26}, "rms_radius_Å": 1.7, "without_that_electron_it_is_a": "triplet"}}, "breaking": {"a_threshold_is": "The least energy that an electron has to bring, for two parts at rest in their lowest forms. An ion can appear later than that, since no barrier or rate of breaking is calculated, and attachment happens only at the molecule's resonances, which aren't calculated either. A negative threshold means that the step gives out energy. To break a bond into neutrals or an ion pair, an electron usually has to excite the molecule first, which can take several eV more than the energy given. Only the breaks that are listed were calculated, and another, such as one within a ligand or the loss of H2 or HX, may need less.", "breaks": [{"parts": [{"species": "MoCl3", "name": "molybdenum trichloride", "spins": {"MoCl3": "quartet", "MoCl3⁺": "triplet", "MoCl3⁻": "quintet"}, "in_ωB97M-V_eV": {"adiabatic ionisation energy": 9.11, "adiabatic electron affinity": 2.52}}, {"species": "C2H5", "name": "ethyl radical", "spins": {"C2H5": "doublet", "C2H5⁺": "singlet", "C2H5⁻": "singlet"}, "in_ωB97M-V_eV": {"adiabatic ionisation energy": 7.99, "adiabatic electron affinity": -0.24}}], "thresholds": [{"bond dissociation energy at 0 K": "MoEtCl3 → MoCl3 + C2H5", "eV": {"ωB97M-V": 2.13, "PBE0-D3(BJ)": 2.17, "r²SCAN-D4": 2.2, "B2GP-PLYP-D3(BJ)": 2.29, "CCSD(T)": 2.21}, "agreement": "They agree on its sign, and span 0.16 eV (8% of ωB97M-V's).", "of_which_eV": {"zero-point": -0.14, "spin–orbit": 0.0}}, {"dissociative ionisation": "e⁻ + MoEtCl3 → MoCl3⁺ + C2H5 + 2 e⁻", "eV": {"ωB97M-V": 11.23, "PBE0-D3(BJ)": 11.14, "r²SCAN-D4": 10.97, "B2GP-PLYP-D3(BJ)": 11.15, "CCSD(T)": 11.19}, "agreement": "They agree on its sign, and span 0.26 eV (2% of ωB97M-V's).", "of_which_eV": {"zero-point": -0.14, "spin–orbit": -0.01}, "dissociation_energy_of_MoEtCl3⁺_into_these_in_ωB97M-V_eV": 3.0}, {"dissociative ionisation": "e⁻ + MoEtCl3 → MoCl3 + C2H5⁺ + 2 e⁻", "eV": {"ωB97M-V": 10.12, "PBE0-D3(BJ)": 10.33, "r²SCAN-D4": 10.49, "B2GP-PLYP-D3(BJ)": 10.38, "CCSD(T)": 10.3}, "agreement": "They agree on its sign, and span 0.37 eV (4% of ωB97M-V's).", "of_which_eV": {"zero-point": -0.11, "spin–orbit": 0.0}, "dissociation_energy_of_MoEtCl3⁺_into_these_in_ωB97M-V_eV": 1.89}, {"dissociative attachment": "e⁻ + MoEtCl3 → MoCl3⁻ + C2H5", "eV": {"ωB97M-V": -0.39, "PBE0-D3(BJ)": -0.23, "r²SCAN-D4": -0.11, "B2GP-PLYP-D3(BJ)": -0.11, "CCSD(T)": -0.28}, "agreement": "They agree on its sign, and span 0.28 eV (72% of ωB97M-V's).", "of_which_eV": {"zero-point": -0.17, "spin–orbit": 0.0}, "dissociation_energy_of_MoEtCl3⁻_into_these_in_ωB97M-V_eV": 2.01}, {"dissociative attachment": "e⁻ + MoEtCl3 → MoCl3 + C2H5⁻", "eV": {"ωB97M-V": 2.37, "PBE0-D3(BJ)": 2.56, "r²SCAN-D4": 2.64, "B2GP-PLYP-D3(BJ)": 2.63, "CCSD(T)": 2.43}, "agreement": "They agree on its sign, and span 0.27 eV (11% of ωB97M-V's).", "of_which_eV": {"zero-point": -0.18, "spin–orbit": 0.0}, "dissociation_energy_of_MoEtCl3⁻_into_these_in_ωB97M-V_eV": 4.77}, {"ion pair": "e⁻ + MoEtCl3 → MoCl3⁻ + C2H5⁺ + e⁻", "eV": {"ωB97M-V": 7.6, "PBE0-D3(BJ)": 7.94, "r²SCAN-D4": 8.18, "B2GP-PLYP-D3(BJ)": 7.98, "CCSD(T)": 7.81}, "agreement": "They agree on its sign, and span 0.58 eV (8% of ωB97M-V's).", "of_which_eV": {"zero-point": -0.13, "spin–orbit": 0.0}}]}, {"parts": [{"species": "MoEtCl2", "name": "dichloro(ethyl)molybdenum", "spins": {"MoEtCl2": "quartet"}, "notes": ["Its ions weren't calculated here.", "MoEtCl2 has 1 further Mo–H contact at a bonding distance (2.10 Å)."]}, {"species": "Cl", "name": "chlorine atom", "spins": {"Cl": "doublet", "Cl⁺": "triplet", "Cl⁻": "singlet"}, "in_ωB97M-V_eV": {"adiabatic ionisation energy": 12.99, "adiabatic electron affinity": 3.59}}], "thresholds": [{"bond dissociation energy at 0 K": "MoEtCl3 → MoEtCl2 + Cl", "eV": {"ωB97M-V": 3.7, "PBE0-D3(BJ)": 3.77, "r²SCAN-D4": 3.96, "B2GP-PLYP-D3(BJ)": 3.87, "CCSD(T)": 3.73}, "agreement": "They agree on its sign, and span 0.26 eV (7% of ωB97M-V's).", "of_which_eV": {"zero-point": -0.05, "spin–orbit": -0.04}}, {"dissociative ionisation": "e⁻ + MoEtCl3 → MoEtCl2 + Cl⁺ + 2 e⁻", "eV": {"ωB97M-V": 16.69, "PBE0-D3(BJ)": 16.75, "r²SCAN-D4": 16.99, "B2GP-PLYP-D3(BJ)": 16.76, "CCSD(T)": 16.64}, "agreement": "They agree on its sign, and span 0.35 eV (2% of ωB97M-V's).", "of_which_eV": {"zero-point": -0.05, "spin–orbit": -0.01}, "dissociation_energy_of_MoEtCl3⁺_into_these_in_ωB97M-V_eV": 8.46}, {"dissociative attachment": "e⁻ + MoEtCl3 → MoEtCl2 + Cl⁻", "eV": {"ωB97M-V": 0.12, "PBE0-D3(BJ)": 0.25, "r²SCAN-D4": 0.39, "B2GP-PLYP-D3(BJ)": 0.36, "CCSD(T)": 0.21}, "agreement": "They agree on its sign, and span 0.27 eV (225% of ωB97M-V's).", "of_which_eV": {"zero-point": -0.05, "spin–orbit": 0.0}, "dissociation_energy_of_MoEtCl3⁻_into_these_in_ωB97M-V_eV": 2.52}]}], "notes": ["Some or all of the channels that give an ion of MoEtCl2 are missing here, and they may need much less than those given."]}, "structures": [{"species": "MoEtCl3", "spin": "triplet", "⟨S²⟩_in_ωB97M-V": 2.01, "spins_relaxed": ["singlet", "triplet"], "electronic_energies_of_other_low_spins_over_this_one_eV": {"singlet": {"ωB97M-V": 0.35, "PBE0-D3(BJ)": 0.38, "r²SCAN-D4": 0.43, "B2GP-PLYP-D3(BJ)": 0.38, "note": "This is a mixture of spins (⟨S²⟩ is 1.00 in ωB97M-V), so the pure singlet's gap may differ much. It's probably about twice as large."}}, "starts_relaxed": {"by the learned potential": 22, "by DFT": 2}, "in_ωB97X-D3(BJ)": {"parts": [{"part": "Mo", "count": 1, "Hirshfeld_charge_e": 0.62, "Hirshfeld_spin": 1.62}, {"part": "Et", "count": 1, "distances_Å": {"Mo–C": 2.056}, "Hirshfeld_charge_e": -0.08, "Hirshfeld_spin": 0.05}, {"part": "Cl", "count": 3, "distances_Å": {"Mo–Cl": 2.241}, "Hirshfeld_charge_e": -0.18, "Hirshfeld_spin": 0.11}], "angles_degrees": {"C–Mo–Cl": [103, 104, 105], "Cl–Mo–Cl": [113, 114, 116]}, "zero_point_energy_eV": 1.863, "atoms_Å": "Mo 0.000 0.000 0.000; C 0.844 -0.332 -2.828; C 0.325 -1.169 -1.660; H 0.124 0.437 -3.116; H 1.025 -0.963 -3.704; H 1.786 0.162 -2.577; H -0.629 -1.658 -1.893; H 1.037 -1.949 -1.361; Cl -1.548 1.486 -0.646; Cl -0.751 -1.467 1.514; Cl 2.016 0.852 0.480"}}, {"species": "MoEtCl3⁺", "spin": "doublet", "⟨S²⟩_in_ωB97M-V": 0.76, "spins_relaxed": ["doublet", "quartet"], "starts_relaxed": {"by the learned potential": 40, "by DFT": 3}, "in_ωB97X-D3(BJ)": {"parts": [{"part": "Mo", "count": 1, "Hirshfeld_charge_e": 0.76, "Hirshfeld_spin": 0.77}, {"part": "Et", "count": 1, "distances_Å": {"Mo–C": 2.016}, "Hirshfeld_charge_e": 0.23, "Hirshfeld_spin": 0.02}, {"part": "Cl", "count": 2, "distances_Å": {"Mo–Cl": 2.184}, "Hirshfeld_charge_e": -0.01, "Hirshfeld_spin": 0.08}, {"part": "Cl", "count": 1, "distances_Å": {"Mo–Cl": 2.17}, "Hirshfeld_charge_e": 0.02, "Hirshfeld_spin": 0.05}], "angles_degrees": {"C–Mo–Cl": [96, 113], "Cl–Mo–Cl": [110, 114]}, "zero_point_energy_eV": 1.887, "atoms_Å": "Mo 0.000 0.000 0.000; C 1.493 1.943 0.159; C 0.218 1.889 -0.669; H 2.377 2.070 -0.464; H 1.430 2.682 0.955; H 1.731 0.997 0.725; H 0.357 1.928 -1.750; H -0.588 2.543 -0.335; Cl 1.581 -1.331 -0.705; Cl -1.844 -0.414 -1.067; Cl -0.342 -0.099 2.155"}}, {"species": "MoEtCl3⁻", "spin": "quartet", "⟨S²⟩_in_ωB97M-V": 3.77, "spins_relaxed": ["doublet", "quartet"], "electronic_energies_of_other_low_spins_over_this_one_eV": {"doublet": {"ωB97M-V": 0.53, "PBE0-D3(BJ)": 0.56, "r²SCAN-D4": 0.57, "B2GP-PLYP-D3(BJ)": 0.57, "note": "This is a mixture of spins (⟨S²⟩ is 1.40 in ωB97M-V), so the pure doublet's gap may differ much."}}, "starts_relaxed": {"by the learned potential": 40, "by DFT": 5}, "in_ωB97X-D3(BJ)": {"parts": [{"part": "Mo", "count": 1, "Hirshfeld_charge_e": 0.44, "Hirshfeld_spin": 2.55}, {"part": "Et", "count": 1, "distances_Å": {"Mo–C": 2.102}, "Hirshfeld_charge_e": -0.28, "Hirshfeld_spin": 0.07}, {"part": "Cl", "count": 1, "distances_Å": {"Mo–Cl": 2.328}, "Hirshfeld_charge_e": -0.35, "Hirshfeld_spin": 0.13}, {"part": "Cl", "count": 2, "distances_Å": {"Mo–Cl": 2.395}, "Hirshfeld_charge_e": -0.41, "Hirshfeld_spin": 0.13}], "angles_degrees": {"C–Mo–Cl": [95, 98, 109], "Cl–Mo–Cl": [102, 104, 146]}, "zero_point_energy_eV": 1.831, "atoms_Å": "Mo 0.000 0.000 0.000; C 0.606 -0.837 -2.882; C 0.223 -1.427 -1.527; H -0.167 -0.145 -3.230; H 0.732 -1.612 -3.652; H 1.538 -0.272 -2.813; H -0.698 -2.016 -1.593; H 1.011 -2.107 -1.161; Cl -1.413 1.692 -0.747; Cl -1.430 -1.371 1.345; Cl 2.160 1.017 -0.203"}}], "run_times": ["search over shapes, conformers and spins, with the learned potential OrbMol-v2, 2 runs (10 to 11 atoms): 22 to 34 s each on 4 vCPUs (AMD EPYC, Intel Xeon).", "ωB97X-D3(BJ) relaxations of a neutral species, with its vibrations, and its single points in four functionals and with spin–orbit coupling, and its ions at that structure, its Hartree–Fock orbitals and its dipole in small fields, in PySCF (11 atoms): 1,910 s on 8 vCPUs (AMD EPYC).", "CCSD(T) in a quadruple-zeta basis, in PySCF, 6 runs (11 atoms): 1,563 to 7,703 s each on 32 vCPUs (AMD EPYC, Intel Xeon).", "search over the ions' shapes, conformers and spins, with the learned potential OrbMol-v2, 3 runs (4 to 11 atoms): 19 to 40 s each on 4 vCPUs (AMD EPYC).", "ωB97X-D3(BJ) relaxations of a cation, with its vibrations, and its single points in four functionals and with spin–orbit coupling, in PySCF (11 atoms): 1,430 s on 8 vCPUs (AMD EPYC).", "ωB97X-D3(BJ) relaxations of an anion, with its vibrations, and its single points in four functionals and with spin–orbit coupling, in PySCF (11 atoms): 2,116 s on 8 vCPUs (AMD EPYC).", "ωB97X-D3(BJ) relaxations of a neutral species, with its vibrations, and its single points in four functionals and with spin–orbit coupling, and its ions at that structure, its Hartree–Fock orbitals and its dipole in small fields, in PySCF, 3 runs (1 to 7 atoms): 20 to 894 s each on 4 vCPUs (AMD EPYC).", "CCSD(T) in a quadruple-zeta basis, in PySCF, 7 runs (4 to 10 atoms): 510 to 3,501 s each on 16 vCPUs (AMD EPYC, Intel Xeon).", "ωB97X-D3(BJ) relaxations of a cation, with its vibrations, and its single points in four functionals and with spin–orbit coupling, in PySCF, 3 runs (1 to 7 atoms): 14 to 843 s each on 4 vCPUs (AMD EPYC).", "ωB97X-D3(BJ) relaxations of an anion, with its vibrations, and its single points in four functionals and with spin–orbit coupling, in PySCF, 3 runs (1 to 7 atoms): 13 to 785 s each on 4 vCPUs (AMD EPYC, Intel Xeon).", "CCSD(T) in a quadruple-zeta basis, in PySCF, 6 runs (1 to 7 atoms): 6 to 39 s each on 4 vCPUs (AMD EPYC).", "ωB97X-D3(BJ) relaxations of a neutral species, with its vibrations, and its single points in four functionals and with spin–orbit coupling, in PySCF (10 atoms): 1,166 s on 8 vCPUs (AMD EPYC)."]}